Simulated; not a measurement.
{"formula": "Sc2ZrFeCu2Al3", "space_group": "Amm2", "property": "Bader charges", "method": {"name": "r²SCAN, with Bader's analysis of the density", "program": "our DFT code", "known_error": "In our tests on over 100 crystals, our DFT code's and VASP's mean charges of an element differed by 0.01 e in the median, and by about 0.3 e at most, in perchlorates, where our DFT code's match a calculation with all the electrons."}, "notes": ["Sites are numbered by element in the order of the structure's list, and are given only where an element's atoms differ by 0.05 e or more.", "A Bader charge is not an oxidation state: in a salt it's usually smaller, and in an alloy it also counts how the atoms share the space.", "Our own script averages the atoms' charges, and gives any maximum of the density on a bond between two like atoms of a non-metal or metalloid to those atoms.", "Electrons between the atoms, as in an electride, count as an atom's unless the density has a maximum there.", "The remaining notes are on the crystal's structure and ground state.", "r²SCAN puts the magnetic metals Cr, Fe and Co too low in energy beside many of their compounds, so one that has been made can seem unstable, most of all where that element is among its competing phases.", "r²SCAN can give a metal moments that are too large, or that the real one lacks, and can choose the wrong order."], "structure": {"cell": {"a": 4.111, "b": 11.376, "c": 6.386}, "sites": [["Sc", "4d", 0, 0.2108, 0], ["Zr", "2a", 0, 0, 0.3813], ["Fe", "2a", 0, 0, 0.8059], ["Cu", "4e", 0.5, 0.1668, 0.2937], ["Al", "2b", 0.5, 0, 0.0403], ["Al", "4e", 0.5, 0.1194, 0.6745]], "relaxed_in": "r²SCAN", "starting_structure": "a calculated one from the Open Quantum Materials Database"}, "values": {"mean_charges_e": {"Sc": 1.52, "Zr": 1.36, "Fe": -2.57, "Cu": -2.05, "Al": 0.76}, "charges_of_unlike_sites_e": {"Al1": 0.8, "Al2": 0.73}, "mean_basin_volumes_Å3": {"Sc": 11.6, "Zr": 15.8, "Fe": 25.1, "Cu": 23.7, "Al": 12.7}}, "ground_state": {"method": "r²SCAN", "program": "our DFT code", "energy_above_hull_meV_per_atom": 76, "magnetic_order": "antiferromagnetic"}, "run_times": {"this_property": ["Our DFT code, r²SCAN single point with Bader charges (18 atoms, 336 k-points, spin-polarised): 2.1 min on 16 vCPUs (AMD EPYC)."]}}